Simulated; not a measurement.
{"material": "amorphous Co₆₃Fe₂₆B₁₁", "nominal_atomic_percent": {"B": 11.0, "Co": 63.0, "Fe": 26.0}, "how_its_cells_were_made": "The learned potential PET-OMat-S 1.0 cooled 4 melts of about 100 atoms (starting temperature 2600 to 2800 K) at 71 to 76 K/ps, with its pressure corrected to DFT's, to 45% of their starting temperature, and then to 300 K in a few ps. VASP, in r²SCAN at one k-point, with collinear spin from a ferromagnetic start, then relaxed each glass's atoms and volume at 0 K. So fast a quench leaves more disorder than a real glass has, and the composition may really crystallise or unmix.", "cell": "Number 3 of 4. One cell's values scatter about the glass's.", "atoms_in_the_cell": {"B": 11, "Co": 63, "Fe": 26}, "structure": {"method": "A learned potential's quench, relaxed in r²SCAN by VASP.", "cubic_cell_side_angstrom": 10.191, "positions_angstrom": {"B": [[0.21, 4.81, 7.32], [3.93, 7.56, 0.72], [9.14, 8.43, 2.84], [1.09, 8.08, 5.0], [6.88, 6.12, 1.56], [3.64, 3.61, 2.51], [3.25, 5.2, 6.28], [8.56, 1.18, 1.02], [9.48, 1.39, 7.07], [7.36, 4.73, 6.26], [8.26, 7.8, 6.48]], "Co": [[4.05, 6.17, 9.22], [4.43, 8.37, 8.94], [6.99, 4.06, 8.15], [10.05, 8.76, 9.38], [8.15, 2.25, 2.63], [3.44, 3.23, 6.09], [1.86, 4.48, 2.18], [0.73, 0.08, 7.77], [0.59, 1.95, 5.41], [8.94, 3.39, 6.62], [4.79, 1.59, 7.48], [7.4, 6.46, 5.25], [2.14, 8.85, 6.5], [4.79, 7.42, 2.68], [6.14, 6.29, 7.96], [7.72, 2.82, 0.1], [2.47, 1.08, 6.47], [5.63, 9.21, 1.21], [5.88, 10.09, 8.65], [6.39, 1.51, 3.8], [7.92, 7.82, 8.67], [8.05, 5.72, 9.89], [6.25, 2.91, 6.07], [4.63, 4.19, 7.89], [6.33, 1.17, 1.16], [10.08, 3.67, 3.5], [10.01, 5.03, 1.15], [5.94, 7.17, 0.18], [6.1, 5.48, 3.36], [2.06, 6.01, 0.2], [2.47, 7.02, 2.2], [3.05, 10.08, 8.38], [0.15, 6.27, 9.04], [0.23, 7.31, 1.29], [0.95, 8.72, 3.12], [3.65, 4.08, 10.1], [5.46, 2.41, 9.52], [9.49, 1.36, 9.27], [2.35, 2.56, 3.8], [10.1, 7.97, 7.15], [2.03, 7.59, 8.47], [7.87, 4.37, 1.81], [5.57, 3.26, 1.78], [8.61, 5.84, 7.41], [3.87, 6.99, 6.9], [2.71, 2.45, 1.13], [2.99, 2.36, 8.67], [2.21, 4.91, 7.98], [1.35, 4.19, 5.54], [3.43, 9.2, 2.24], [1.47, 0.96, 9.88], [8.75, 6.13, 2.94], [6.32, 8.35, 6.9], [6.38, 0.42, 6.14], [1.79, 0.59, 2.01], [7.76, 9.95, 2.43], [5.34, 5.11, 5.77], [9.42, 7.66, 4.7], [8.4, 9.83, 7.38], [9.31, 3.9, 8.97], [4.33, 9.44, 6.33], [9.45, 5.27, 5.24], [3.03, 7.85, 4.46]], "Fe": [[0.09, 2.49, 1.38], [7.8, 9.95, 9.92], [8.33, 1.51, 5.21], [10.17, 9.88, 5.5], [5.95, 4.77, 10.13], [4.29, 5.45, 1.67], [5.29, 7.36, 4.99], [4.4, 1.34, 5.1], [0.9, 2.72, 7.64], [4.96, 3.46, 4.06], [7.44, 1.76, 7.96], [4.21, 1.31, 2.62], [5.29, 9.56, 3.84], [8.18, 7.84, 0.9], [2.12, 8.81, 0.3], [7.69, 9.27, 4.8], [3.41, 5.41, 4.15], [7.59, 3.91, 4.27], [0.88, 6.12, 3.66], [2.41, 0.04, 4.32], [7.03, 7.75, 3.04], [1.45, 6.44, 6.25], [1.24, 3.75, 9.86], [9.94, 9.81, 1.26], [10.07, 0.97, 3.37], [4.01, 0.59, 0.22]]}}, "density": {"method": "The volume that VASP's r²SCAN gave after the learned potential's quench.", "known_error": "Against 31 measured amorphous metals it was 3% high on average, and its root-mean-square error in a change was 9%.", "g_per_cm3": 8.29}}